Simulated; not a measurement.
{"property": "hyperfine couplings of a paramagnetic defect, as ESR and ENDOR would see them", "host": "4H-SiC", "formula": "SiC", "defect": "Sc on a site of Si next to Ti on a site of Si", "symbol": "Sc_Si–Ti_Si", "charge": 0, "spin_S": "1/2", "lies_on": "the quasi-cubic site of Si and the quasi-cubic site of Si", "method": "Every coupling is calculated by DFT, and not measured, in the plane-wave PAW program VASP 6.6.1 (a patched build), with the tensors as in Szász, Hornos, Marsman and Gali (Phys. Rev. B 88, 075202). Each is under its method's name: the screened hybrid HSE06; DD-PBE0, an unscreened hybrid with a share of 1/ε∞ = 0.151 of exact exchange (with ε∞ from r²SCAN in our DFT code); the meta-GGA r²SCAN; or the GGA PBEsol. With less exact exchange a trapped carrier tends to spread further. The cell has 160 sites, on r²SCAN's lattice from our DFT code, with the Γ point alone, a cutoff of 400 eV and the PAW files C, Sc_sv, Si_GW and Ti_sv. The starting structure and the spin came from an earlier search over sites, shapes and spins, in r²SCAN and HSE06 in our DFT code. HSE06 relaxed it at that spin, aiming at forces under 0.05 eV/Å. Each method was then made self-consistent at that one structure and spin, from HSE06's orbitals. To show the one k-point's error, which is probably smaller in the hybrids, PBEsol was also run on a 2×2×2 Monkhorst–Pack mesh. The contact term includes VASP's perturbative term for the core's polarisation at C, Sc and Ti, which VASP finds with a GGA's potential in every method. It leaves out the frozen core's polarisation at Si. The calculation is scalar-relativistic, with no spin–orbit coupling, and so has no g shift and no orbital term. It has no vibrations either. Nuclear spins, moments and abundances are from EasySpin's table, after Stone (IAEA INDC(NDS)-0658 and 0650).", "lab_check": "For nuclei other than transition-metal guests' own, the method passed its check against 73 measured couplings of 45 centres: HSE06's median error in a coupling's size was 7%, with 65 within 30%. DD-PBE0's was 7%, r²SCAN's 10% and PBEsol's 19%. HSE06's median error in 16 measured quadrupole couplings' sizes was 8%, and 58 of 71 centres had the point group of their source's model. Signs weren't checked, and many of the measured values were read from abstracts or from others' tables. Another 8 measured centres have no finished calculation.", "known_error": "In tests in HSE06 on a few centres, the largest coupling of the atom with the most spin changed by up to 7% in a cell twice as large (5 centres, in SiC, AlN, Si₃N₄ and HfO₂), by up to 3% with a higher cutoff and finer grids (9 centres), and by under 1% when relaxed further (10). In the first two of those tests, weaker couplings changed by up to 11% and 6%. All of those were at the Γ point. For five more centres in smaller cells of InGaZnO₄, In₂O₃ and ZnO, three of them at a mean-value point, the higher cutoff and finer grids changed none by over 4%. In narrower gaps the spin reaches further, and the errors are larger: for Se⁺ in Si, in PBEsol, 512 sites on a mesh changed the nearest Si's coupling by about 20%, and a weaker one by over a factor of two. Each PAW file was tested on a few small radicals or free ions, against all-electron X2C in PySCF in the same functional, with the coupling's operator by our own code. Each isotope below has VASP's error in a for the worst test with s-like spin, and for the worst with pure p or d spin, whose a comes from polarisation alone, where there was such a test. Those errors are percentages of the all-electron HSE06 value, and a positive one lies on the side away from zero. With p or d spin, much of r²SCAN's and PBEsol's difference from HSE06 in a is this error in the core's treatment, so b and the atoms' spins compare the functionals more fairly. The field gradients weren't tested in that way. Quadrupole couplings of B, Zn, Ga, Ge and In may be somewhat off. Searching 61 defects again, with three times the random moves, found a lower state at 7 of their 183 stable charges (4%).", "definitions": "Couplings are for H = S·A·I, with the state's whole spin S, and include the sign of the isotope's magnetic moment. The isotropic part a is the contact term. The axial part b is half of the dipolar principal value of largest size, so an axial tensor has a + 2b along its axis and a − b across it. At g = 2, 28.0 MHz splits a line by 1 mT. Vzz is the electric field gradient's principal value of largest size, and η is |Vxx − Vyy|/|Vzz|. In the methods other than HSE06, b and Vzz are from the principal values whose axes lie nearest to HSE06's. An atom's spin is the net spin, in electrons, of all the space that is nearer to it than to any other atom, so a vacancy's is shared among its neighbours. The parts by angular momentum are those within its PAW sphere, which misses much of a diffuse orbital and can take in some of a neighbour's. Places are in Å from the defect's middle. They and the axes are in the Cartesian frame of the primitive cell below. A small v is a vacancy.", "structure_in_HSE06": {"in_words": "One Sc lies on a 4-fold site of Si, with 4 C at 2.08 to 2.17 Å. One Ti lies on a 4-fold site of Si, with 4 C at 1.93 to 2.02 Å. Those two atoms are 3.18 Å apart.", "atoms_as_element_x_y_z_spin": ["Sc 0.81 1.37 -0.04 0.10", "Ti -0.81 -1.37 0.04 0.00", "C 0.84 -0.62 -0.64 0.01", "C -0.79 -3.27 -0.58 0.00", "C -2.44 -0.39 -0.60 0.00", "C -0.78 -1.35 2.06 0.00", "C -0.97 2.30 -0.61 0.02", "C 0.76 1.32 2.11 0.00", "C 2.62 2.39 -0.65 0.57"]}, "spin_on_all_atoms_by_element": {"HSE06": {"C": 0.87, "Sc": 0.1, "Si": 0.03, "Ti": 0.0}, "DD-PBE0": {"C": 0.86, "Sc": 0.1, "Si": 0.04, "Ti": 0.0}, "r²SCAN": {"C": 0.88, "Sc": 0.1, "Si": 0.03, "Ti": 0.0}, "PBEsol": {"C": 0.85, "Sc": 0.08, "Si": 0.07, "Ti": 0.0}, "PBEsol on the mesh": {"C": 0.84, "Sc": 0.09, "Si": 0.07, "Ti": 0.0}}, "isotopes": {"⁴⁵Sc": {"I": "7/2", "γ/2π_MHz/T": 10.359, "Q_barn": -0.22, "natural_abundance_percent": 100.0, "tests_on_radicals": {"with pure d spin": {"all_electron_a_in_HSE06_MHz": -230, "VASP's_error_percent": {"HSE06": 3, "r²SCAN": -24, "PBEsol": 4}}, "with s-like spin": {"all_electron_a_in_HSE06_MHz": 1569, "VASP's_error_percent": {"HSE06": -4, "r²SCAN": 1, "PBEsol": -4}}, "VASP's_error_in_b_in_HSE06_percent": 13}}, "⁴⁷Ti": {"I": "5/2", "γ/2π_MHz/T": -2.404, "Q_barn": 0.302, "natural_abundance_percent": 7.44, "tests_on_radicals": {"with pure d spin": {"all_electron_a_in_HSE06_MHz": 54.8, "VASP's_error_percent": {"HSE06": 21, "r²SCAN": -7}}, "with s-like spin": {"all_electron_a_in_HSE06_MHz": -40.1, "VASP's_error_percent": {"HSE06": -18, "r²SCAN": 28, "PBEsol": -20}}, "VASP's_error_in_b_in_HSE06_percent": 6}}, "¹³C": {"I": "1/2", "γ/2π_MHz/T": 10.708, "natural_abundance_percent": 1.07, "tests_on_radicals": {"with s-like spin": {"all_electron_a_in_HSE06_MHz": 288, "VASP's_error_percent": {"HSE06": 1, "r²SCAN": 9, "PBEsol": 5}}, "with pure p spin": {"all_electron_a_in_HSE06_MHz": 83.2, "VASP's_error_percent": {"HSE06": 5, "r²SCAN": 40, "PBEsol": 19}}, "VASP's_error_in_b_in_HSE06_percent": 3}}, "²⁹Si": {"I": "1/2", "γ/2π_MHz/T": -8.465, "natural_abundance_percent": 4.6832, "tests_on_radicals": {"with s-like spin": {"all_electron_a_in_HSE06_MHz": -416, "VASP's_error_percent": {"HSE06": 1, "r²SCAN": -5, "PBEsol": 2}}, "with pure p spin": {"all_electron_a_in_HSE06_MHz": -145, "VASP's_error_percent": {"HSE06": 3, "r²SCAN": -15, "PBEsol": 8}}, "VASP's_error_in_b_in_HSE06_percent": -1}}}, "about_the_shells": "No symmetry was imposed on the runs. The approximate point group has those of the crystal's operations that keep the nearby atoms within 0.07 Å (0.2 Å in a flexible network, if its bonds match), and the main spins and their couplings within 15%, in HSE06 or on a mesh if one was run. Spins and tensors are averaged over it, since the supercell and its k-point often have less symmetry than the defect. Where they split like nuclei by more than that, the group found is too low. A shell is the nuclei of one element that lie about as far from the defect's middle and whose principal values match within about 5% of the largest, by symmetry or by chance. Its values are their mean, and its place, neighbours and axis are those of one of them. Only the defect's own atoms, those with the most spin and the most strongly coupled are given, and none that lies nearly as close to the defect's image in the next cell. The values are for one frozen structure, whose spin can be gathered on fewer atoms than ESR finds. A real centre that hops or tunnels between like distortions shows their average, and one on another of the host's sites may differ.", "approximate_point_group": "C1", "shells": [{"nucleus": "⁴⁵Sc", "count": 1, "role": "the defect's own", "place_Å": "0.81 1.37 -0.04", "from_the_nearest_atom_with_the_most_spin_Å": 2.17, "neighbours": "4 C at 2.08 to 2.17 Å", "spin_on_each_atom": {"HSE06": 0.1, "DD-PBE0": 0.098, "r²SCAN": 0.1, "PBEsol": 0.084, "PBEsol on the mesh": 0.09}, "spin_in_its_sphere_in_HSE06": {"s": 0.006, "p": 0.029, "d": 0.096}, "isotropic_a_MHz": {"HSE06": 63.1, "DD-PBE0": 35.8, "r²SCAN": 63.7, "PBEsol": 0.08, "PBEsol on the mesh": -2.88}, "core's_part_of_a_in_HSE06_MHz": -14.6, "axial_b_MHz": {"HSE06": 31.1, "DD-PBE0": 29.7, "r²SCAN": 29.7, "PBEsol": 21.7, "PBEsol on the mesh": 25.3}, "principal_values_in_HSE06_MHz": [125, 33.2, 30.6], "axis_of_b_in_HSE06": "0.86 0.43 -0.25", "quadrupole_coupling_eQVzz/h_MHz": {"HSE06": -17.0, "DD-PBE0": -15.6, "r²SCAN": -14.9, "PBEsol": -9.24, "PBEsol on the mesh": -10.8}, "η_in_HSE06": 0.68}, {"nucleus": "⁴⁷Ti", "count": 1, "role": "the defect's own", "place_Å": "-0.81 -1.37 0.04", "from_the_nearest_atom_with_the_most_spin_Å": 5.13, "neighbours": "4 C at 1.93 to 2.02 Å", "spin_on_each_atom": {"HSE06": -0.003, "DD-PBE0": -0.003, "r²SCAN": -0.003, "PBEsol": 0.0, "PBEsol on the mesh": 0.001}, "spin_in_its_sphere_in_HSE06": {"d": -0.002}, "isotropic_a_MHz": {"HSE06": 0.05, "DD-PBE0": -0.08, "r²SCAN": -0.22, "PBEsol": -0.48, "PBEsol on the mesh": -0.38}, "core's_part_of_a_in_HSE06_MHz": -0.12, "axial_b_MHz": {"HSE06": 0.03, "DD-PBE0": 0.03, "r²SCAN": 0.03, "PBEsol": 0.04, "PBEsol on the mesh": 0.01}, "principal_values_in_HSE06_MHz": [0.12, 0.03, 0.0], "quadrupole_coupling_eQVzz/h_MHz": {"HSE06": -17.5, "DD-PBE0": -17.5, "r²SCAN": -17.1, "PBEsol": -17.7, "PBEsol on the mesh": -17.2}, "η_in_HSE06": 0.67}, {"nucleus": "¹³C", "count": 1, "role": "the one with the most spin in HSE06", "place_Å": "2.62 2.39 -0.65", "neighbours": "3 Si at 1.86 to 1.88 Å and 1 Sc at 2.17 Å", "spin_on_each_atom": {"HSE06": 0.572, "DD-PBE0": 0.516, "r²SCAN": 0.524, "PBEsol": 0.337, "PBEsol on the mesh": 0.366}, "spin_in_its_sphere_in_HSE06": {"s": 0.019, "p": 0.306}, "isotropic_a_MHz": {"HSE06": 60.9, "DD-PBE0": 51.6, "r²SCAN": 93.1, "PBEsol": 32.5, "PBEsol on the mesh": 33.5}, "core's_part_of_a_in_HSE06_MHz": -62.3, "axial_b_MHz": {"HSE06": 54.2, "DD-PBE0": 49.3, "r²SCAN": 51.5, "PBEsol": 31.6, "PBEsol on the mesh": 34.5}, "principal_values_in_HSE06_MHz": [169, 6.83, 6.75], "axis_of_b_in_HSE06": "0.82 0.49 -0.31"}, {"nucleus": "¹³C", "count": 1, "place_Å": "3.85 4.90 -0.54", "from_the_nearest_atom_with_the_most_spin_Å": 2.8, "neighbours": "4 Si at 1.87 to 1.90 Å", "spin_on_each_atom": {"HSE06": 0.071, "DD-PBE0": 0.074, "r²SCAN": 0.073, "PBEsol": 0.067, "PBEsol on the mesh": 0.062}, "spin_in_its_sphere_in_HSE06": {"s": 0.004, "p": 0.042}, "isotropic_a_MHz": {"HSE06": 15.8, "DD-PBE0": 13.3, "r²SCAN": 18.9, "PBEsol": 8.68, "PBEsol on the mesh": 8.99}, "core's_part_of_a_in_HSE06_MHz": -8.59, "axial_b_MHz": {"HSE06": 7.97, "DD-PBE0": 8.25, "r²SCAN": 8.29, "PBEsol": 7.28, "PBEsol on the mesh": 6.6}, "principal_values_in_HSE06_MHz": [31.7, 7.87, 7.73], "axis_of_b_in_HSE06": "0.62 0.78 -0.07"}, {"nucleus": "²⁹Si", "count": 1, "place_Å": "2.31 4.06 0.11", "from_the_nearest_atom_with_the_most_spin_Å": 1.87, "neighbours": "4 C at 1.87 to 1.88 Å", "spin_on_each_atom": {"HSE06": 0.001, "DD-PBE0": 0.003, "r²SCAN": -0.001, "PBEsol": 0.006, "PBEsol on the mesh": 0.006}, "spin_in_its_sphere_in_HSE06": {"s": -0.003, "p": -0.006, "d": 0.009}, "isotropic_a_MHz": {"HSE06": 29.3, "DD-PBE0": 25.6, "r²SCAN": 25.9, "PBEsol": 15.2, "PBEsol on the mesh": 14.9}, "axial_b_MHz": {"HSE06": 0.75, "DD-PBE0": 0.76, "r²SCAN": 0.98, "PBEsol": 0.62, "PBEsol on the mesh": 0.58}, "principal_values_in_HSE06_MHz": [30.8, 29.2, 27.8]}, {"nucleus": "²⁹Si", "count": 2, "place_Å": "3.92 1.29 0.11", "from_the_nearest_atom_with_the_most_spin_Å": 1.86, "neighbours": "4 C at 1.86 to 1.88 Å", "spin_on_each_atom": {"HSE06": 0.002, "DD-PBE0": 0.004, "r²SCAN": 0.0, "PBEsol": 0.007, "PBEsol on the mesh": 0.007}, "spin_in_its_sphere_in_HSE06": {"s": -0.003, "p": -0.007, "d": 0.01}, "isotropic_a_MHz": {"HSE06": 28.6, "DD-PBE0": 25.0, "r²SCAN": 25.5, "PBEsol": 14.5, "PBEsol on the mesh": 15.1}, "axial_b_MHz": {"HSE06": 0.53, "DD-PBE0": 0.48, "r²SCAN": 0.6, "PBEsol": 0.31, "PBEsol on the mesh": 0.34}, "principal_values_in_HSE06_MHz": [29.7, 28.4, 27.7], "axis_of_b_in_HSE06": "-0.01 0.80 -0.60"}, {"nucleus": "¹³C", "count": 1, "place_Å": "5.41 2.21 -0.54", "from_the_nearest_atom_with_the_most_spin_Å": 2.8, "neighbours": "4 Si at 1.87 to 1.90 Å", "spin_on_each_atom": {"HSE06": 0.065, "DD-PBE0": 0.066, "r²SCAN": 0.064, "PBEsol": 0.057, "PBEsol on the mesh": 0.057}, "spin_in_its_sphere_in_HSE06": {"s": 0.003, "p": 0.039}, "isotropic_a_MHz": {"HSE06": 15.4, "DD-PBE0": 12.6, "r²SCAN": 17.3, "PBEsol": 7.31, "PBEsol on the mesh": 7.29}, "core's_part_of_a_in_HSE06_MHz": -7.77, "axial_b_MHz": {"HSE06": 7.27, "DD-PBE0": 7.32, "r²SCAN": 7.3, "PBEsol": 6.13, "PBEsol on the mesh": 6.1}, "principal_values_in_HSE06_MHz": [29.9, 8.17, 8.0], "axis_of_b_in_HSE06": "0.98 0.18 -0.08"}, {"nucleus": "¹³C", "count": 1, "place_Å": "0.75 1.33 -3.02", "from_the_nearest_atom_with_the_most_spin_Å": 3.19, "neighbours": "4 Si at 1.90 to 1.93 Å", "spin_on_each_atom": {"HSE06": 0.028, "DD-PBE0": 0.03, "r²SCAN": 0.03, "PBEsol": 0.033, "PBEsol on the mesh": 0.034}, "spin_in_its_sphere_in_HSE06": {"s": 0.001, "p": 0.017}, "isotropic_a_MHz": {"HSE06": 5.24, "DD-PBE0": 4.07, "r²SCAN": 6.49, "PBEsol": 2.4, "PBEsol on the mesh": 1.77}, "core's_part_of_a_in_HSE06_MHz": -3.45, "axial_b_MHz": {"HSE06": 3.25, "DD-PBE0": 3.5, "r²SCAN": 3.5, "PBEsol": 3.63, "PBEsol on the mesh": 3.6}, "principal_values_in_HSE06_MHz": [11.7, 2.19, 1.79], "axis_of_b_in_HSE06": "0.83 0.43 0.35"}], "agreement_between_methods": {"about": "Each is against HSE06. The overlap is 1 − Σ|s − s′|/Σ(|s| + |s′|) over all atoms, and is 1 where their spins are the same. The counts and the mean are over the shells above that have a principal value of 5 MHz or more in HSE06, and the mean is of the changes' sizes, in the principal value whose axis lies nearest to that of HSE06's largest.", "DD-PBE0": {"overlap_of_the_atoms'_spins": 0.94, "shells_with_the_same_sign_of_a": "7 of 7", "same_strongest_shell": true, "mean_change_in_the_largest_principal_value_percent": 12}, "r²SCAN": {"overlap_of_the_atoms'_spins": 0.94, "shells_with_the_same_sign_of_a": "7 of 7", "same_strongest_shell": true, "mean_change_in_the_largest_principal_value_percent": 10}, "PBEsol": {"overlap_of_the_atoms'_spins": 0.73, "shells_with_the_same_sign_of_a": "7 of 7", "same_strongest_shell": true, "mean_change_in_the_largest_principal_value_percent": 40}}, "host_crystal": {"space_group": "P6_3mc", "primitive_cell_Å": ["3.0779 0.0000 0.0000", "-1.5390 2.6655 0.0000", "0.0000 0.0000 10.0772"], "supercell_matrix": [[0, 4, 0], [2, -1, -1], [-5, -2, 0]], "nearest_image_Å": 12.3}, "run_times": ["a rough start in PBEsol or PBEsol+U, an HSE06 relaxation, and the couplings in HSE06 and then in the three other methods, and in PBEsol on a mesh, in VASP (160 atoms): 3,839 s on 16 vCPUs (Intel Xeon)."]}